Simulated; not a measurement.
{"formula": "TeSe2", "space_group": "R-3m", "property": "phonon spectrum", "method": {"name": "harmonic phonons by finite displacements in r²SCAN+rVV10", "program": "Our DFT code for the forces and phonopy 4.13 for the interpolation, with our own scripts for the force constants and sums", "known_error": "In our tests of r²SCAN, 11 of 136 crystals with a measured structure had an imaginary mode, and in 7 crystals whose lowest mode was at 20i to 73i cm⁻¹, VASP's lay within 9 cm⁻¹ of it."}, "notes": ["The zone's boundary is listed only where a wave doubles the cell.", "A negative frequency is an imaginary one.", "Wavevectors q are in the reciprocal axes of the conventional cell.", "The values leave out spin–orbit coupling.", "The remaining notes are on the crystal's structure and ground state.", "The ground state's two gaps alone don't show whether spin–orbit coupling has inverted the bands.", "With spin–orbit coupling a gap in r²SCAN+rVV10 is usually too narrow, unless the bands are inverted, so it needn't be nearer the real one than the gap without."], "caution": "Some of these results are doubtful; see the notes after them.", "values": {"has_imaginary_modes": true, "most_imaginary_frequency_cm-1": -33, "most_imaginary_at": "q = (1/3, 1/3, 0)", "highest_frequency_cm-1": 227, "optical_frequencies_at_gamma_cm-1": [72, 72, 138, 138, 164, 221], "frequencies_at_zone_boundary_cm-1": {"q = (0, 0, 3/2)": [19, 19, 43, 63, 63, 137, 137, 162, 227], "q = (1/2, 0, 1/2)": [27, 50, 70, 76, 107, 129, 133, 148, 197], "q = (0, 1/2, 1)": [48, 57, 64, 72, 107, 126, 131, 150, 205]}, "dispersion_cm-1": {"(ζ, 0, 0)": {"ζ = 0": [0, 0, 0, 72, 72, 138, 138, 164, 221], "ζ = 1/8*": [-11, 29, 51, 69, 121, 134, 135, 164, 213], "ζ = 3/8*": [29, 54, 63, 87, 95, 132, 146, 152, 206], "ζ = 3/4": [36, 45, 54, 76, 121, 133, 155, 171, 197], "ζ = 9/8*": [28, 30, 52, 62, 123, 132, 133, 162, 217], "ζ = 3/2": [48, 57, 64, 72, 107, 126, 131, 150, 205]}, "(ζ, ζ, 0)": {"ζ = 0": [0, 0, 0, 72, 72, 138, 138, 164, 221], "ζ = 1/6*": [30, 54, 75, 80, 121, 126, 151, 180, 188], "ζ = 1/4": [31, 55, 85, 96, 120, 129, 143, 152, 181], "ζ = 1/3": [-33, 57, 96, 98, 129, 132, 139, 159, 160], "ζ = 1/2": [48, 57, 64, 72, 107, 126, 131, 150, 205]}, "(0, 0, ζ)": {"ζ = 0": [0, 0, 0, 72, 72, 138, 138, 164, 221], "ζ = 3/8*": [-5, -5, 17, 70, 70, 139, 139, 164, 222], "ζ = 1/2*": [-5, -5, 22, 69, 69, 139, 139, 163, 223], "ζ = 3/4*": [5, 5, 31, 66, 66, 139, 139, 163, 224], "ζ = 9/8*": [15, 15, 40, 64, 64, 138, 138, 162, 226], "ζ = 3/2": [19, 19, 43, 63, 63, 137, 137, 162, 227]}}, "density_of_states": {"bin_width_cm-1": 20, "percent_of_modes": [1, 7, 15, 11, 12, 6, 18, 14, 6, 6, 4, 0], "percent_imaginary": 1.0}, "mean_frequency_cm-1": null, "zero_point_energy_meV_per_atom": null, "vibrational_entropy_J_per_K_mol_atoms": null, "isochoric_heat_capacity_J_per_K_mol_atoms": null}, "structure": {"cell": {"a": 3.937, "c": 18.792}, "sites": [["Te", "3a", 0, 0, 0], ["Se", "6c", 0, 0, 0.2448]], "relaxed_in": "r²SCAN+rVV10", "starting_structure": "a calculated one from the Alexandria database"}, "ground_state": {"method": "r²SCAN+rVV10", "program": "our DFT code", "energy_above_hull_meV_per_atom": 19, "magnetic_order": "none"}, "notes_on_the_results": {"notes": ["The force constants are from frozen waves at 8 distinct wavevectors, on a superlattice that is at least 15 Å across. One more wave was calculated, where the interpolation was imaginary.", "No Born charges could be had, so the LO–TO splitting is left out near Γ, and the top of each band of modes may be too low. So may the highest frequency, and any gap between the bands may be too wide or not be real.", "There are imaginary modes at 1 of the 9 wavevectors that were calculated. The lowest calculated mode is 33i cm⁻¹ at q = (1/3, 1/3, 0). It has 66% of its kinetic energy on Se and 34% on Te. Se moves furthest. So the crystal would distort at 0 K, unless zero-point motion prevents it. Heat can make such a structure stable, which harmonic phonons can't show.", "The sums over the modes don't count as values, since they need every mode to be real. With every imaginary mode, which is 1.0% of all, taken as a real one of the same size, the sums over the zone give a mean frequency of 109 cm⁻¹, a zero-point energy of 20.3 meV per atom, and at 298 K an entropy of 45.0 and a heat capacity of 24.3 J/(K·mol of atoms).", "The dispersion's lines are in the reciprocal axes of the conventional cell, and run from Γ up to the wave that doubles the primitive cell. A point with * is interpolated, which is least sure for the lowest branches, and can make a real mode imaginary. A mode with * that lies below the lowest calculated one may be the interpolation's own error. Here the interpolation may well make the lowest modes too soft. Without the LO–TO splitting, its longitudinal modes may be too low at ζ = 0, and any interpolated point is less sure.", "The remaining notes are on the crystal's structure and ground state.", "The crystal lies 19 meV per atom above another structure of this formula, one from the Materials Project in space group C2, whose strongest bonds, judged by their lengths, form chains.", "In r²SCAN+rVV10, a gap as narrow as this crystal's is often half the real one, or less."]}, "run_times": {"this_property": ["Our DFT code, r²SCAN+rVV10 single point, 6 runs (3 atoms): from 13 s to 33 s (both of those: 864 k-points) on 4 vCPUs (AMD EPYC), summing to 2.7 min.", "Our DFT code, r²SCAN+rVV10 single point, 29 runs: from 14 s (6 atoms, 432 k-points) to 43 s (12 atoms, 216 k-points) on 16 vCPUs (AMD EPYC), summing to 13 min.", "phonopy, phonon spectrum and thermal properties from given force constants (3 atoms): 1 s on 4 vCPUs (AMD EPYC).", "phonopy, phonon density of states from given force constants (3 atoms): 1 s on 4 vCPUs (AMD EPYC).", "phonopy, phonon dispersion from given force constants (3 atoms): 1 s on 4 vCPUs (AMD EPYC).", "Together these used 3.7 vCPU-hours."]}}